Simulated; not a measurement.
{"formula": "SrAu2GeSe2S2", "space_group": "C2", "property": "point defect", "of": {"defect": "S vacancy"}, "method": {"name": "r²SCAN+rVV10 supercell at one k-point, searched from several starting structures in PBEsol, corrected for its size, and set against HSE06's band edges", "program": "VASP 6.6.1, with our DFT code for the band edges and the permittivity, and pydefect 0.10.1 for the correction", "known_error": "Seven anion vacancies' levels were 0.6 eV from measured ones on average; formation energies were 0.5 eV off for Schottky and Frenkel pairs, nearly all in halides, and a like calculation of neutral oxygen vacancies was 0.8 eV off."}, "notes": ["Charges from +2 to 0 were calculated, in a supercell of 48 atoms whose images lie 10.4 Å apart. There, at one mean-value k-point, away from Γ, VASP relaxed four defect structures with PBEsol, and then, with r²SCAN+rVV10, the best at each charge that the defect held. A relaxation stops, often at its first step in the second functional, once it is predicted to gain under 4 meV more in the first or 8 meV in the second, and that gain is counted. One that runs out of steps may have up to 50 meV left. The size correction (after Kumagai and Oba) uses a static permittivity of 9 to 22 by axis."], "caution": "Some of these results are doubtful; see the notes after them.", "values": {"stable_charges": null, "transition_levels": null, "formation_energy_with_fermi_level_at_valence_band_top_eV": null, "formation_energy_with_fermi_level_in_mid_gap_eV": null}, "structure": {"cell": {"a": 10.358, "b": 7.616, "c": 6.485, "beta": 128.1}, "sites": [["Sr", "2a", 0, 0, 0], ["Au", "2b", 0, 0.3077, 0.5], ["Au", "2b", 0, 0.694, 0.5], ["Ge", "2a", 0, 0.5133, 0], ["Se", "4c", 0.1757, 0.3285, 0.9761], ["S", "4c", 0.1581, 0.6838, 0.3571]], "relaxed_in": "r²SCAN+rVV10", "starting_structure": "a calculated one from the Open Quantum Materials Database"}, "ground_state": {"method": "r²SCAN+rVV10", "program": "our DFT code", "energy_above_hull_meV_per_atom": 55, "magnetic_order": "none"}, "notes_on_the_results": {"notes": ["The band edges are HSE06's, by our DFT code, 1.4 eV apart. Aligned by the mean electrostatic potential, HSE06's valence-band top lies 0.23 eV below r²SCAN+rVV10's, and its conduction-band bottom 0.23 eV above r²SCAN+rVV10's, whose gap is 0.98 eV with the supercell's settings. These values leave out spin–orbit coupling, which narrows the ground state's gap by 0.05 eV. Unless it is said below, a deep level stays put while those edges move, so its depth changes by that edge's shift.", "The defect's levels aren't settled, since at a charge of 0 the whole cell rearranged. Started from the same rearrangement, the perfect supercell falls by 0.14 eV in PBEsol, so at the search's rough settings the crystal itself isn't stable.", "These further numbers aren't settled. A state at a charge of 0 isn't counted, since the whole cell rearranged. r²SCAN+rVV10 has only that state, and so no level. The formation energy in mid-gap is then 1.09 eV, under the conditions of growth that favour the defect most.", "The remaining notes are on the crystal's structure and ground state.", "At its size, the gap in r²SCAN+rVV10 is typically 20 to 40% too narrow, by our tests, and can be under half the real one."]}, "run_times": {"this_property": ["Our DFT code, r²SCAN single point, 2 runs (8 atoms): 11 s (45 k-points) and 25 s (192 k-points) on 4 vCPUs (AMD EPYC).", "Our DFT code, r²SCAN single point with band energies, 3 runs (8 atoms): from 7 s (45 k-points, bands at 10 k-points) to 21 s (45 k-points, bands at 78 k-points) on 4 vCPUs (AMD EPYC), summing to 43 s.", "Our DFT code, HSE06 single point with band energies (8 atoms, 100 k-points, bands at 2 k-points): 88 s on 16 vCPUs (AMD EPYC).", "Our DFT code, r²SCAN DFPT Γ-point phonons, permittivity and Born charges with their ground state (8 atoms, 108 k-points, further k-points of its own for the field's response): 52 s on 16 vCPUs (AMD EPYC).", "Our DFT code, r²SCAN DFPT Γ-point phonons with their ground state (8 atoms, 500 k-points): 1.7 min on 16 vCPUs (AMD EPYC).", "pydefect, finite-size charge corrections: 3 s on 4 vCPUs (AMD EPYC).", "Its runs, timed or not, include those on the perfect crystal, and any on an element, but not those behind its hull of competing phases."]}}